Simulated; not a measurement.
{"formula": "C10H14CoN2O10P2", "space_group": "P2_1/c", "property": "electric field gradients and quadrupole couplings", "method": {"name": "r²SCAN+rVV10", "program": "dft", "known_error": "In our tests on 74 crystals, none a known magnet or with a U, 83 quadrupole couplings lay typically 10% from the measured ones, but small ones can be far off, and in four salts with nearly degenerate d orbitals Fe's Mössbauer splittings were mostly 1.6 to 3 times too large."}, "notes": ["The gradients are for atoms at rest. Vzz is the tensor's principal value of largest size. A coupling is the size of eQVzz/h, for the isotope's tabulated quadrupole moment Q (Stone, IAEA, INDC(NDS)-0833, 2021). A site's number counts its element's sites in the structure's order.", "The gradients are those of the magnetic state, whose order, uneven filling of the orbitals or slight distortion can give a site a gradient or an asymmetry that the structure's symmetry forbids. Where it makes a site's atoms differ, the largest is given. An NQR line leaves out the hyperfine field of that order, which would split it.", "Our tests had no ²H, and no ¹⁴N in a molecule. Where water or a CH₃, NH₃ or NH₄ group turns, a measured coupling is an average, and can be far smaller.", "The remaining notes are on the crystal's structure and ground state.", "Without a U, the gap in r²SCAN+rVV10 of a compound with moments on an open d shell can be several times too narrow.", "r²SCAN+rVV10 can choose the wrong magnetic order, or give one to a crystal that really has none."], "caution": "The crystal's structure or ground state is in some doubt; see the notes after the results.", "values": {"sites": {"N": {"Vzz_1e21_V_per_m2": 4.65, "asymmetry": 0.33, "isotope": "14N", "quadrupole_coupling_size_MHz": 2.3, "highest_NQR_line_MHz": 1.92}, "H1": {"Vzz_1e21_V_per_m2": 2.83, "asymmetry": 0.08, "isotope": "2H", "quadrupole_coupling_size_MHz": 0.195, "highest_NQR_line_MHz": 0.15}, "H2": {"Vzz_1e21_V_per_m2": 2.82, "asymmetry": 0.05, "isotope": "2H", "quadrupole_coupling_size_MHz": 0.195, "highest_NQR_line_MHz": 0.148}, "H3": {"Vzz_1e21_V_per_m2": 3.47, "asymmetry": 0.1, "isotope": "2H", "quadrupole_coupling_size_MHz": 0.24, "highest_NQR_line_MHz": 0.186}, "H4": {"Vzz_1e21_V_per_m2": 2.09, "asymmetry": 0.1, "isotope": "2H", "quadrupole_coupling_size_MHz": 0.145, "highest_NQR_line_MHz": 0.112}, "H5": {"Vzz_1e21_V_per_m2": 3.37, "asymmetry": 0.12, "isotope": "2H", "quadrupole_coupling_size_MHz": 0.233, "highest_NQR_line_MHz": 0.181}, "H6": {"Vzz_1e21_V_per_m2": 2.72, "asymmetry": 0.05, "isotope": "2H", "quadrupole_coupling_size_MHz": 0.188, "highest_NQR_line_MHz": 0.143}, "H7": {"Vzz_1e21_V_per_m2": 2.83, "asymmetry": 0.04, "isotope": "2H", "quadrupole_coupling_size_MHz": 0.195, "highest_NQR_line_MHz": 0.149}, "Co": {"Vzz_1e21_V_per_m2": 10.6, "asymmetry": 0.19, "Vzz_axis": "at 58° to its shortest bond (to O)", "isotope": "59Co", "quadrupole_coupling_size_MHz": 107, "highest_NQR_line_MHz": 22.9}, "C1": {"Vzz_1e21_V_per_m2": -3.05, "asymmetry": 0.2}, "C2": {"Vzz_1e21_V_per_m2": -3.03, "asymmetry": 0.11}, "C3": {"Vzz_1e21_V_per_m2": 3.47, "asymmetry": 0.26}, "C4": {"Vzz_1e21_V_per_m2": 3.26, "asymmetry": 0.25}, "C5": {"Vzz_1e21_V_per_m2": 3.81, "asymmetry": 0.14}, "P": {"Vzz_1e21_V_per_m2": -3.54, "asymmetry": 0.63}, "O1": {"Vzz_1e21_V_per_m2": 8.28, "asymmetry": 0.31, "isotope": "17O", "quadrupole_coupling_size_MHz": 5.13, "highest_NQR_line_MHz": 1.51}, "O2": {"Vzz_1e21_V_per_m2": 26.1, "asymmetry": 0.35, "isotope": "17O", "quadrupole_coupling_size_MHz": 16.1, "highest_NQR_line_MHz": 4.73}, "O3": {"Vzz_1e21_V_per_m2": 7.48, "asymmetry": 0.55, "isotope": "17O", "quadrupole_coupling_size_MHz": 4.63, "highest_NQR_line_MHz": 1.32}, "O4": {"Vzz_1e21_V_per_m2": -12.2, "asymmetry": 0.78, "isotope": "17O", "quadrupole_coupling_size_MHz": 7.57, "highest_NQR_line_MHz": 2.08}, "O5": {"Vzz_1e21_V_per_m2": 10.5, "asymmetry": 0.66, "isotope": "17O", "quadrupole_coupling_size_MHz": 6.49, "highest_NQR_line_MHz": 1.82}}}, "structure": {"cell": {"a": 4.727, "b": 11.547, "c": 14.056, "beta": 98.7}, "sites": [["N", "4e", -0.0009, 0.0844, 0.1998], ["H", "4e", 0.1592, 0.0419, 0.719], ["H", "4e", 0.181, 0.0082, 0.4294], ["H", "4e", 0.4494, 0.6266, 0.5453], ["H", "4e", 0.4171, 0.6792, 0.9178], ["H", "4e", 0.4968, 0.5218, 0.6107], ["H", "4e", 0.4574, 0.6667, 0.0803], ["H", "4e", 0.5214, 0.2246, 0.7661], ["Co", "2a", 0, 0, 0], ["C", "4e", -0.0028, 0.0268, 0.2833], ["C", "4e", 0.1787, 0.175, 0.1926], ["C", "4e", 0.1874, 0.0565, 0.3639], ["C", "4e", 0.3754, 0.2045, 0.2723], ["C", "4e", 0.3841, 0.1447, 0.3584], ["P", "4e", 0.15, 0.2457, 0.0759], ["O", "4e", 0.1371, 0.6987, 0.9481], ["O", "4e", 0.1777, 0.5522, 0.378], ["O", "4e", 0.2292, 0.1548, 0.0069], ["O", "4e", 0.3458, 0.5766, 0.5848], ["O", "4e", 0.3819, 0.1571, 0.5946]], "relaxed_in": "r²SCAN+rVV10", "starting_structure": "a measured one from the Crystallography Open Database"}, "ground_state": {"method": "r²SCAN+rVV10", "program": "dft", "energy_above_hull_meV_per_atom": 280, "magnetic_order": "ferromagnetic", "kind_of_order_is_decided_in_this_method": false}, "notes_on_the_results": {"notes": ["By Löwdin's projections, Co's d orbitals hold 7.26 electrons, and dxy + dx²−y² − (dxz + dyz)/2 − dz² is +0.38, with z along the axis of Vzz. These counts move charge from anions to cations, so they compare only between sites with like neighbours, and to about 0.03 electron. A positive imbalance makes Vzz more positive, but uneven p orbitals, which aren't counted, often outweigh it.", "The remaining notes are on the crystal's structure and ground state.", "Its volume ends 6% smaller than in the measured structure from which it began. The calculation leaves out thermal and zero-point expansion.", "The magnetic order is undecided, since the lowest states are too close to rank with confidence.", "The gap depends on the order: in r²SCAN+rVV10 and on the same k-points, another state, with opposed spins and no net moment, has a gap that is 0.11 eV wider."]}, "run_times": {"this_property": ["r²SCAN+rVV10 single point with electric field gradients (78 atoms, 48 k-points, spin-polarised): 3.6 min on 16 vCPUs (Intel Xeon).", "r²SCAN+rVV10 single point (78 atoms, 48 k-points, spin-polarised): 6.9 min on 16 vCPUs (Intel Xeon).", "Together these used 2.8 vCPU-hours."]}}